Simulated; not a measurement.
{"formula": "FeNiZn", "space_group": "I4mm", "property": "magnetic ground state among collinear orders", "method": {"name": "r²SCAN", "program": "dft", "known_error": "On metals of V to Ni other than oxides and halides in our tests, it told rightly whether a magnet has a net moment or is an antiferromagnet in 82 of 96, made strong magnets' net moments 14% too large on average, and gave moments to 13 of 22 that have no magnetic order. Its competing phases and elements may have used any of our builds. Put on one zero, their energies agreed within 0.13 meV per atom in nine of ten, but about one magnetic run in fifty ended in another state."}, "notes": ["The moments are spins alone, and a site's is that within a sphere whose radius is about 0.4 of its atom's shortest bond.", "Moments that are too large can reverse the polarisation's sign, as they do in iron.", "r²SCAN puts the magnetic metals Cr, Fe and Co too low in energy beside many of their compounds, so one that has been made can seem unstable, most of all where that element is among its competing phases.", "In our tests r²SCAN made most magnetic metals' net moments too large, a few by over half. A weak moment can be several times too large, and even a large one may not be real."], "caution": "Some of these results are doubtful; see the notes after them.", "values": {"magnetic_order": "ferromagnetic", "kind_of_order_is_decided_in_this_method": false, "net_moment_μB_per_formula_unit": 3.12, "magnetisation_T": 1.03, "site_moments_μB": {"Fe": 2.86, "Ni": 0.5, "Zn": -0.06}, "spin_polarisation_at_fermi_level_percent": -40, "list_of_orders": [{"order": "parallel spins", "energy_meV_per_magnetic_atom": 0}, {"order": "spins opposed in none of the Fe–Fe pairs at 2.57 Å and all at 5.64 Å", "energy_meV_per_magnetic_atom": 2.0}, {"order": "spins opposed in 1/4 of the Fe–Fe pairs at 2.57 Å and 1/4 at 5.64 Å", "energy_meV_per_magnetic_atom": 124}, {"order": "spins opposed in 1/4 of the Fe–Fe pairs at 2.57 Å and 3/4 at 5.64 Å", "energy_meV_per_magnetic_atom": 141}, {"order": "spins opposed in all of the Fe–Fe pairs at 2.57 Å and half at 5.64 Å", "energy_meV_per_magnetic_atom": 424}]}, "structure": {"cell": {"a": 2.574, "c": 10.677}, "sites": [["Fe", "2a", 0, 0, 0], ["Ni", "2a", 0, 0, 0.3416], ["Zn", "2a", 0, 0, 0.6786]], "relaxed_in": "r²SCAN", "starting_structure": "a calculated one from the Alexandria database"}, "ground_state": {"method": "r²SCAN", "program": "dft", "energy_above_hull_meV_per_atom": 89}, "notes_on_the_results": {"notes": ["By their coarse meshes of k-points, the list's energies can be several meV off.", "The polarisation is averaged over about 0.1 eV, and is negative since it favours the minority spin.", "The magnetic order is undecided, since the lowest states are too close to rank with confidence. One of them has opposed spins and no net moment, and the values are for another.", "This is the lowest state found from ten collinear starts. The list's distances and energies, per Fe, are from rougher runs with fewer k-points, on the structure relaxed from parallel spins. With the two compared states relaxed and with the full k-points, the best other state lies 0.3 meV per Fe higher. The list leaves out further states, from +210 up."]}}